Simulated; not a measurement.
{"formula": "SrCaGa2Sn2", "space_group": "P6_3/mmc", "property": "plasma frequency and Fermi velocity", "method": {"name": "r²SCAN", "program": "The DFT code and BoltzTraP2 26.3.1", "known_error": "In our tests on 28 metals, its plasma frequencies missed the measured ones by 13% in the median and were mostly too high, most of all in the magnets Fe and FeSn, at 1.7 and 2.6 times the measured."}, "notes": ["BoltzTraP2 interpolated the bands from 340 irreducible k-points. The sums over the Fermi surface are at 300 K, without spin–orbit coupling. The plasma frequency is Drude's, unscreened. All electrons are taken to have one mean free path λ, which isn't calculated. Correlations that make electrons heavier are left out."], "caution": "The crystal's structure or ground state is in some doubt; see the notes after the results.", "structure": {"cell": {"a": 4.5, "c": 18.576}, "sites": [["Sr", "2b", 0, 0, 0.25], ["Ca", "2a", 0, 0, 0], ["Ga", "4f", "1/3", "2/3", 0.1536], ["Sn", "4f", "1/3", "2/3", 0.6089]], "relaxed_in": "r²SCAN", "starting_structure": "a calculated one from the Open Quantum Materials Database"}, "values": {"plasma_frequency_eV": 2.43, "rms_fermi_velocity_1e5_m_per_s": 4.94, "resistivity_times_mean_free_path_1e-16_ohm_m2": 44.9, "lowest_plasma_frequency_eV": 1.93, "highest_plasma_frequency_eV": 3.21, "resistivity_times_mean_free_path_along_best_axis_1e-16_ohm_m2": 27.6, "resistivity_times_mean_free_path_along_worst_axis_1e-16_ohm_m2": 65.4}, "ground_state": {"method": "r²SCAN", "program": "dft", "energy_above_hull_meV_per_atom": 47, "magnetic_order": "none"}, "notes_on_the_results": {"notes": ["The plasma frequency is 1.93 eV in the ab plane and 3.21 along c, with a root mean square of 2.43. On their own k-mesh, these sums have 0.25 states per eV and atom at the Fermi level.", "The resistivity times λ is 65.4 × 10⁻¹⁶ Ω m² in the ab plane and 27.6 along c, with a harmonic mean of 44.9.", "The remaining notes are on the crystal's structure and ground state.", "The crystal lies 47 meV per atom above another structure of this formula, one from OQMD in space group P6_3/mmc too but with its atoms arranged differently."]}, "run_times": {"this_property": ["r²SCAN single point with band energies (12 atoms, 243 k-points, bands at 32 k-points): 38 s on 4 vCPUs (Intel Xeon).", "r²SCAN single point with band energies, 6 runs (12 atoms, 243 k-points): from 16 s (bands at 81 k-points) to 30 s (bands at 320 k-points) on 16 vCPUs, summing to 2.3 min.", "BoltzTraP2, band interpolation and Boltzmann transport, 4 runs (12 atoms, 8 bands): from 3 s (32 irreducible k-points) to 4 s (340 irreducible k-points) on 4 vCPUs (AMD EPYC), summing to 14 s.", "Together these used 40 vCPU-minutes."]}}